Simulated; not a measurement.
{"formula": "PbCrAsO6", "space_group": "P312", "property": "effective masses", "method": {"name": "r²SCAN+U without spin–orbit coupling or phonons, as the bare bands' conductivity masses, averaged over each edge's carriers at 300 K", "program": "The DFT code and BoltzTraP2 26.3.1"}, "notes": ["A carrier's mass is the harmonic mean over directions.", "The distance to the next band is the least at one k-point, among the states within 0.1 eV of the edge.", "Spin–orbit coupling on its heavy atoms can change the masses markedly.", "The moments are held in their order, which a real crystal may have lost at 300 K. Another order, even of nearly the same energy, can halve or double a heavy mass.", "These masses can depend strongly on the U, and with the same U two codes differed by a quarter in one of our tests. Real carriers in such a crystal may hop as small polarons, which are left out.", "The remaining notes are on the crystal's structure and ground state.", "r²SCAN+U can choose the wrong magnetic order, or give one to a crystal that really has none."], "caution": "Some of these results are doubtful; see the notes after them.", "structure": {"cell": {"a": 4.949, "c": 5.279}, "sites": [["Pb", "1a", 0, 0, 0], ["Cr", "1d", "1/3", "2/3", 0.5], ["As", "1f", "2/3", "1/3", 0.5], ["O", "6l", 0.397, 0.0044, 0.6986]], "relaxed_in": "r²SCAN+U (U = 1 eV on Cr)", "starting_structure": "a calculated one from the Alexandria database"}, "values": {"electron_mass_mₑ": 5.0, "electron_masses_by_direction_mₑ": {"in the ab plane": 5.3, "along c": 4.6}, "electron_density_of_states_mass_mₑ": 9.9, "effective_density_of_conduction_states_at_300_K_per_cm3": 7.9e+20, "distance_to_the_next_conduction_band_of_its_spin_eV": 0.0, "hole_mass_mₑ": 0.71, "hole_masses_by_direction_mₑ": {"in the ab plane": 0.92, "along c": 0.5}, "hole_density_of_states_mass_mₑ": 0.73, "effective_density_of_valence_states_at_300_K_per_cm3": 1.6e+19, "distance_to_the_next_valence_band_of_its_spin_eV": 1.12}, "ground_state": {"method": "r²SCAN+U", "program": "dft", "energy_above_hull_meV_per_atom": 93, "magnetic_order": "antiferromagnetic"}, "notes_on_the_results": {"notes": ["The gap of these bands, 0.24 eV, is well under HSE06's, 0.98, but HSE06 can overstate the gaps of such compounds, so either may be the nearer.", "The real crystal may be a metal, without these band edges.", "The magnetic cell is twice as large as the crystal's primitive cell. That folds the bands, so the next band can be the same one, brought from another wavevector.", "The remaining notes are on the crystal's structure and ground state.", "Started from a learned potential's guess instead, DFT relaxes the crystal into another form, with space group P312 and 10.98 Å³ per atom, which is 25 meV per atom lower, and which the energy above the hull doesn't count.", "In our tests on oxides of tetravalent or pentavalent Cr, so narrow a gap in r²SCAN with a U was typically a quarter of HSE06's. So it may be several times too narrow, though the only one that we could set against measurement was too wide."], "on_the_method": {"known_error": "We have no test on magnets or on bands as narrow as its electrons', whose masses depend strongly on the functional and the U, and whose real carriers often hop as small polarons."}}, "run_times": {"this_property": ["r²SCAN+U single point with band energies, 6 runs (18 atoms, 500 k-points, spin-polarised): from 30 s (bands at 1 k-point) to 87 s (bands at 320 k-points) on 16 vCPUs, summing to 4.7 min.", "BoltzTraP2, band interpolation and Boltzmann transport (18 atoms, 6 bands, 281 irreducible k-points): 4 s on 4 vCPUs (AMD EPYC).", "Together these used 75 vCPU-minutes."]}}